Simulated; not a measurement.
{"formula": "In2MoO4(TeO3)2", "space_group": "P2_1/c", "property": "point defect", "of": {"defect": "Te vacancy", "site": ["Te", "4e", 0.3923, 0.2346, 0.7649]}, "method": {"name": "r²SCAN+rVV10 supercell at one k-point, searched from several starting structures in PBEsol, corrected for its size, and set against HSE06's band edges", "program": "VASP 6.6.1, with our DFT code for the band edges and the permittivity, and pydefect 0.10.1 for the correction", "known_error": "This sort of defect wasn't checked systematically, but donors' levels deeper than 0.1 eV were 0.4 eV from measured ones on average, and anion vacancies' 0.6 eV; formation energies were 0.5 eV off for Schottky and Frenkel pairs, nearly all in halides, and a like calculation of neutral oxygen vacancies was 0.8 eV off."}, "notes": ["Charges from +4 to −4 were calculated, in a supercell of 120 atoms whose images lie 10.7 Å apart. There, at one mean-value k-point, away from Γ, VASP relaxed 55 defect structures with PBEsol, and then, with r²SCAN+rVV10, the best at each charge that the defect held. A relaxation stops, often at its first step in the second functional, once it is predicted to gain under 4 meV more in the first or 8 meV in the second, and that gain is counted. One that runs out of steps may have up to 50 meV left. The size correction (after Kumagai and Oba) uses a static permittivity of 11.9 to 19.5 by axis. Of two sites it is on the one that is lowest at a charge of −4, by 0.54 eV in PBEsol. Its other charges were started only there, and on another site its levels may differ.", "Only the nearest neighbours are listed, so longer bonds may be left out.", "The remaining notes are on the crystal's structure and ground state.", "In a wide-gap oxide of Ti, V, Nb, Ta, Mo or W, the gap in r²SCAN+rVV10 is typically 0 to 15% below the measured edge of absorption, by our tests."], "caution": "Some of these results are doubtful; see the notes after them.", "values": {"stable_charges": null, "transition_levels": null, "formation_energy_with_fermi_level_at_valence_band_top_eV": null, "formation_energy_with_fermi_level_in_mid_gap_eV": null}, "structure": {"cell": {"a": 11.97, "b": 5.341, "c": 16.88, "beta": 131.83}, "sites": [["In", "4e", 0.0312, 0.2079, 0.1863], ["In", "4e", 0.1811, 0.7408, 0.1252], ["Mo", "4e", 0.3305, 0.7302, 0.3924], ["Te", "4e", 0.1879, 0.1945, 0.4657], ["Te", "4e", 0.3923, 0.2346, 0.7649], ["O", "4e", 0.0163, 0.1044, 0.9153], ["O", "4e", 0.0824, 0.0486, 0.3256], ["O", "4e", 0.1023, 0.5926, 0.9791], ["O", "4e", 0.189, 0.5306, 0.3732], ["O", "4e", 0.2067, 0.0759, 0.7186], ["O", "4e", 0.2549, 0.5687, 0.779], ["O", "4e", 0.2757, 0.0847, 0.134], ["O", "4e", 0.393, 0.5825, 0.9989], ["O", "4e", 0.3973, 0.5571, 0.2021], ["O", "4e", 0.48, 0.5783, 0.418]], "relaxed_in": "r²SCAN+rVV10", "starting_structure": "a measured one from the Crystallography Open Database"}, "ground_state": {"method": "r²SCAN+rVV10", "program": "our DFT code", "energy_above_hull_meV_per_atom": 0, "magnetic_order": "none"}, "notes_on_the_results": {"notes": ["The band edges are HSE06's, by our DFT code, 3.9 eV apart. Aligned by the mean electrostatic potential, HSE06's valence-band top lies 0.54 eV below r²SCAN+rVV10's, and its conduction-band bottom 0.32 eV above r²SCAN+rVV10's, whose gap is 3.06 eV with the supercell's settings. These values leave out spin–orbit coupling, which hardly changes the ground state's gap. Unless it is said below, a deep level stays put while those edges move, so its depth changes by that edge's shift.", "The defect's levels aren't settled, since at a charge of 0 a run didn't finish or didn't settle, and at a charge of +2 the whole cell rearranged. Started from the same rearrangement, the perfect supercell gains nothing that matters in PBEsol, so the rearrangement is the defect's own, and reaches too far for this cell.", "The study goes on without counting those runs of the defect, so none of the numbers below is settled. As the Fermi level rises through the gap, the defect's charge goes from +4 to +1, then 0, then −2, then −4. (+4/+1) lies 0.53 eV above the valence-band top and 3.39 eV below the conduction-band bottom. It takes more than one electron at once (negative U), and there the charge +3 lies 0.67 eV higher and +2 lies 0.86 eV higher. (+1/0) lies 1.15 eV above the valence-band top and 2.77 eV below the conduction-band bottom. (0/−2) lies 2.00 eV above the valence-band top and 1.92 eV below the conduction-band bottom. It takes more than one electron at once (negative U), and there the charge −1 lies 0.58 eV higher. (−2/−4) lies 2.14 eV above the valence-band top and 1.78 eV below the conduction-band bottom. It takes more than one electron at once (negative U), and there the charge −3 lies 0.17 eV higher with its hole self-trapped (and its self-interaction taken out).", "At a charge of −4, its 3 nearest O (at first 1.91 to 1.99 Å away) move about 0.35 Å outwards. At a charge of −2, its 3 nearest O (at first 1.91 to 1.99 Å away) move by 0.2 to 0.8 Å outwards. At a charge of 0, one O atom nearby moves 1.0 Å towards the site, and then has 1 Mo at 1.97 Å and 1 Te at 1.99 Å, while 6 other O atoms move 0.5 to 0.9 Å. At a charge of +1, with one unpaired electron and 55% of the atoms' spin on one Te and two O, one O atom nearby moves 1.2 Å towards the site, and then has 1 Te at 1.96 Å, 2 Mo at 2.19 to 2.28 Å and 1 O at 2.36 Å, while 5 other O atoms move 0.6 to 0.9 Å. At a charge of +4, one O atom nearby moves 1.3 Å, and then has 2 O at 1.40 to 1.47 Å, while 3 other O atoms move 0.8 to 0.9 Å.", "Formation energy, not settled: 4.58 eV with the Fermi level in mid-gap (1.85 eV at the valence-band top and −2.82 eV at the conduction-band bottom), under the conditions of growth that favour the defect most, with a chemical potential, counted from the element at 0 K, of −0.61 eV for Te, in equilibrium with solid In₂TeO₆ from the Materials Project, solid MoO₃ from the Materials Project and solid MoTe₂O₇ from the Materials Project. Under the conditions that favour it least, it costs 0.61 eV more. Where the energy is below zero, the defect would form until it had moved the Fermi level.", "At a charge of −3 the defect can capture an electron from the conduction-band bottom, which frees 1.95 eV. Its luminescence isn't settled, since its levels aren't, so these numbers are only for information. The atoms then move, by 3.1 amu^½ Å in mass-weighted distance, and give 0.86 eV to phonons, so the emission peaks at 1.09 eV. Of that relaxation, 0.28 eV is the correction for the cell's size, mostly for the ions' polarisation beyond it. The motion and its forces are only those within the cell. By the forces that set off that motion, the phonons' mean energy is 59 meV, and so the Huang–Rhys factor is 15. That makes the band 0.53 eV wide at half its height in the cold, and 0.59 eV at 300 K. The two states' parabolas cross 0.34 eV up, which is the classical barrier to capture without light. Any error in HSE06's gap passes into these energies. This capture is at the level (−3/−4), 1.97 eV above the valence-band top and 1.95 eV below the conduction-band bottom. That isn't among the levels above, since the state at a charge of −3 misses being stable by 0.17 eV where it comes nearest. In that state the hole traps itself. 28% of its orbital is on one O, with 25% on one Te and 14% on another O nearby. The first O's bond to Te, of 1.89 Å, lengthens by 0.01 Å, and its bond to In, of 2.08 Å, lengthens by 0.09 Å. Another bond of 2.39 Å, between one O and one Te, shortens by 0.26 Å.", "At a charge of +2 and 0 at least one starting structure didn't settle, or rearranged the whole cell, and is left out. At a charge of −2 or above, the vacancy's holes can bond the anions around it in many ways. So further starting structures brought those anions together, or moved one towards the empty site. The most promising new structures, if any, were also relaxed in r²SCAN+rVV10, and count where it finds them clearly lower. A still lower one isn't ruled out.", "These further numbers aren't settled. Another state at a charge of +2 isn't counted, since the whole cell rearranged. If it is counted, then by r²SCAN+rVV10's own states, at +4, +3, +2, +1, 0, −1, −2, −3 and −4, without the trapped one, (+2/0) lies 1.63 eV above the valence-band top."]}, "run_times": {"this_property": ["Our DFT code, r²SCAN single point, 2 runs (60 atoms): 13 s (12 k-points) and 39 s (60 k-points) on 16 vCPUs (AMD EPYC).", "Our DFT code, r²SCAN single point with band energies, 4 runs (60 atoms): from 28 s (30 k-points, bands at 4 k-points) to 42 s (12 k-points, bands at 46 k-points) on 16 vCPUs (AMD EPYC), summing to 2.3 min.", "Our DFT code, HSE06 single point with band energies (60 atoms, 8 k-points, bands at 1 k-point): 6.3 min on 32 vCPUs (AMD EPYC).", "Our DFT code, r²SCAN DFPT Γ-point phonons, permittivity and Born charges with their ground state (60 atoms, 12 k-points, further k-points of its own for the field's response): 9.2 min on 16 vCPUs (AMD EPYC).", "pydefect, finite-size charge corrections, 58 runs: 2 to 7 s each on 4 vCPUs, summing to 3.1 min.", "Its runs, timed or not, include those on the perfect crystal, and any on an element, but not those behind its hull of competing phases."]}}